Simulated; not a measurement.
{"formula": "HfFe2Al10", "space_group": "Cmcm", "property": "plasma frequency and Fermi velocity", "method": {"name": "r²SCAN", "program": "The DFT code and BoltzTraP2 26.3.1", "known_error": "In our tests on 28 metals, its plasma frequencies missed the measured ones by 13% in the median and were mostly too high, most of all in the magnets Fe and FeSn, at 1.7 and 2.6 times the measured."}, "notes": ["BoltzTraP2 interpolated the bands from 1728 irreducible k-points. The sums over the Fermi surface are at 300 K, without spin–orbit coupling. The plasma frequency is Drude's, unscreened. All electrons are taken to have one mean free path λ, which isn't calculated. Correlations that make electrons heavier are left out.", "The remaining notes are on the crystal's structure and ground state.", "r²SCAN puts the magnetic metals Cr, Fe and Co too low in energy beside many of their compounds, so one that has been made can seem unstable, most of all where that element is among its competing phases."], "values": {"plasma_frequency_eV": 1.79, "rms_fermi_velocity_1e5_m_per_s": 2.81, "resistivity_times_mean_free_path_1e-16_ohm_m2": 46.8, "lowest_plasma_frequency_eV": 1.72, "highest_plasma_frequency_eV": 1.85, "resistivity_times_mean_free_path_along_best_axis_1e-16_ohm_m2": 45.1, "resistivity_times_mean_free_path_along_worst_axis_1e-16_ohm_m2": 48.5}, "structure": {"cell": {"a": 8.74, "b": 9.948, "c": 8.79}, "sites": [["Hf", "4c", 0, 0.1318, 0.25], ["Fe", "8d", 0.25, 0.25, 0], ["Al", "8e", 0.2262, 0, 0], ["Al", "8f", 0, 0.1488, 0.5956], ["Al", "8f", 0, 0.3715, 0.0459], ["Al", "8g", 0.1526, 0.6304, 0.25], ["Al", "8g", 0.2225, 0.3606, 0.25]], "relaxed_in": "r²SCAN", "starting_structure": "a calculated one from the Alexandria database"}, "ground_state": {"method": "r²SCAN", "program": "dft", "energy_above_hull_meV_per_atom": 38, "magnetic_order": "none"}, "notes_on_the_results": {"notes": ["The plasma frequency is 1.85 eV along a, 1.81 along b and 1.72 along c, with a root mean square of 1.79. On their own k-mesh, these sums have 0.23 states per eV and atom at the Fermi level.", "The resistivity times λ is 45.1 × 10⁻¹⁶ Ω m² along c, 46.7 along a and 48.5 along b, with a harmonic mean of 46.8."]}, "run_times": {"this_property": ["r²SCAN single point with band energies, 10 runs (26 atoms, 128 k-points): from 21 s (bands at 42 k-points) to 1.7 min (bands at 864 k-points) on 16 vCPUs, summing to 8.9 min.", "BoltzTraP2, band interpolation and Boltzmann transport, 5 runs (26 atoms, 8 bands): from 2 s (42 irreducible k-points) to 16 s (1,728 irreducible k-points) on 4 vCPUs (AMD EPYC), summing to 29 s.", "Together these used 2.4 vCPU-hours."]}}